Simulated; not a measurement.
{"formula": "Al2O3", "crystal": "Al2O3", "space_group": "R-3c", "property": "how much a point defect lowers the lattice thermal conductivity", "of": {"defect": "Hf on Al's site", "site": "12c (0, 0, 0.1482)", "charge": 1, "unpaired_electrons": 0, "guest's_distance_from_that_site_in_r²SCAN_Å": 0.11, "masses_amu": {"Hf": 178.5, "Al": 27.0}, "1e20_per_cm3_as_percent_of_the_atoms": 0.085}, "series": ["Defects on Al's site in Al2O3, at a charge of +1, as scatterers of heat", "Hf on Al's site in Al2O3, at each charge, as a scatterer of heat", "Hf on Al's site in different crystals, at a charge of +1, as a scatterer of heat"], "method": {"programs": "VASP 6.6.1 for the forces, phono3py 4.13 for three-phonon scattering and the Boltzmann equation, FourPhonon 1.3 for four-phonon scattering, and our own scripts for the sum over the three lowest branches, isotope scattering (by Tamura's formula), relaxations, force constants and T-matrix", "steps": ["The defect's spin and starting structure were taken from a separate search of ours in VASP, among several structures. By that search's energies in r²SCAN, set against HSE06's band edges, this is its stable charge for Fermi levels from 0 to 6.87 eV above the valence-band top, in a gap of 8.11 eV.", "It was relaxed in r²SCAN in supercells of 80 and 160 sites, and from r²SCAN's structure in HSE06 and in PBEsol in 80, each at that method's own lattice constants, in a uniform background charge. Its distances and stretching constants are given for the large supercell in r²SCAN, and for the small one in the other two.", "In each of those, force constants were calculated for the guest and its first neighbours, and for any far-moved or spin-bearing atoms and their neighbours, by moves of ±0.02 Å, with symmetry used for equivalent atoms. In r²SCAN's small supercell that was done for the nearest 11 atoms, out to about the second neighbours, and every method takes the outer ones' part from there. HSE06 and PBEsol take the change from the small supercell to the large one from r²SCAN. Further out, to about 8 Å, the change in the force constants comes from the defect's strain and the pure crystal's third-order constants.", "Each phonon's rate of scattering is the T-matrix's, which holds to all orders for one defect in an endless crystal (after Mingo and others, 2010). It's averaged over the defect's orientations, multiplied by the concentration, and added to the phonon's other rates. A rate that is given for a frequency is a weighted mean over the phonons within about 12% of it, each scaled to it as the fourth power (or within about 20% and as the square, for the pure crystal's). So near a sharp resonance it can be far from the rate at that very frequency. Mass and bonds interfere, so their separate parts don't add up to the whole. A resonance here is a frequency at which one scattering channel's phase shift rises through an odd multiple of π/2, where that channel scatters as strongly as it can. It may be sharp or very broad, and is counted only if the shift goes on by at least 0.1π before it falls back. The shifts are found with the crystal's spectrum smoothed over about 0.2% of its highest frequency, so a resonance that needs a sharper feature of that spectrum, such as a flat band's edge, isn't counted. In 200 tests on coarser grids of frequencies and wavevectors, 96% gave the same result within 3%. In the others the lowest resonance moved by up to 60%, or was found on only one grid.", "The pure crystal was relaxed in each method, at 0 K and with no thermal expansion. HSE06's was relaxed in r²SCAN with the hybrid's change in the forces and stress added, as found in a supercell of 80 atoms.", "Its harmonic force constants come from moving each atom by ±0.02 Å, in r²SCAN in a supercell of 160 atoms. HSE06's and PBEsol's are those, plus the method's own difference from r²SCAN in 80 atoms. Each supercell has one k-point, away from Γ, and a cutoff of 420 eV. The dipoles' long-range part has VASP's Born charges in PBEsol, and the electronic permittivity in r²SCAN from our DFT code. It's multiplied by 1.01 in HSE06 and 0.92 in PBEsol, as fitted to their distant force constants.", "Its third- and fourth-order constants were fitted to the forces in small, randomly shaken supercells, in r²SCAN and in PBEsol. HSE06 has no fit of its own. It takes r²SCAN's, with the third order multiplied by 0.99, the ratio of the two methods' cubic forces in one shaken supercell.", "The conductivity is the lattice's alone, with three-phonon, four-phonon and natural isotope scattering, and is a mean over directions unless one is named. Relaxation times were summed over a mesh of 2,535 wavevectors, except in the three lowest branches, which our own script summed over 6,000 distinct ones that crowd towards Γ. There the three- and four-phonon rates are interpolated, with the three-phonon ones near Γ calculated on meshes two and four times as fine. For longer waves than were calculated, both are taken to fall as the square of the frequency. What the full solution of the Boltzmann equation adds to the relaxation times' result was taken from a mesh of 441 wavevectors, and the tunnelling between branches was added."], "known_error": "This method missed our pass mark against measurements at 300 K. For 11 impurities that give few free carriers, r²SCAN's added thermal resistivity is typically off by a factor of 1.6, either way, where the mark was 1.5. The worst three are off by 2.5 to 3, and the conductivity itself typically by 22%. Of 21 pairs of their samples that differ clearly, 15 are in the right order. A twelfth impurity gave no result. No oxide is in that check. It's much worse for dopants that give free carriers. For five in Si, 3C-SiC and GaN, the measured added resistivity is typically four times r²SCAN's, and can be far more, probably because the carriers' own scattering is left out. So these values aren't those of a crystal with that many free carriers. The change in the force constants is cut off beyond the nearest atoms, in every method alike. Against r²SCAN's own forces for a frozen sound wave, on ten dopants, that put the bonds' part of the scattering off by about 10% in the middle of the acoustic band, and by a typical factor of 1.5 (2.7 at worst) at the lowest frequencies tested, either way. Against published calculations of 12 defects, r²SCAN's added resistivity is within 40% for nine. For three shallow dopants it's about two to four times smaller than theirs, which we haven't explained."}, "results": {"r²SCAN": {"mean_conductivity_at_300_K_without_free_carriers_W_per_m_K": {"pure": 38.8, "1e17 per cm³": 38.8, "1e18 per cm³": 38.4, "1e19 per cm³": 35.8, "1e20 per cm³": 26.4, "1e21 per cm³": 11.8}, "defects_per_cm3_that_lower_it_by": {"a tenth": 1.4e+19, "half": 2.9e+20}, "with_1e20_defects_per_cm3": {"fall_at_300_K_percent": 32, "added_thermal_resistivity_at_300_K_m_K_per_kW": 12, "conductivity_at_300_K_with_part_of_the_scattering_W_per_m_K": {"the change of mass alone": 27.8, "the change of the bonds alone": 33.4}, "other_conductivities_W_per_m_K": {"across c, at 300 K": {"pure": 38.9, "with_defects": 26.7}, "along c, at 300 K": {"pure": 38.7, "with_defects": 25.8}, "at 200 K": {"pure": 76.0, "with_defects": 40.6}, "at 400 K": {"pure": 26.5, "with_defects": 20.1}, "at 600 K": {"pure": 16.7, "with_defects": 13.9}, "with boundaries that limit free paths to 20 nm, at 300 K": {"pure": 13.3, "with_defects": 11.0}, "with boundaries that limit free paths to 100 nm, at 300 K": {"pure": 22.5, "with_defects": 16.3}, "with boundaries that limit free paths to 1000 nm, at 300 K": {"pure": 32.2, "with_defects": 21.3}}, "below_which_half_of_the_heat_is_carried_by_relaxation_times_at_300_K": {"frequency_THz": {"pure": 5.1}, "free_path_nm": {"pure": 53}}, "mean_scattering_rates_of_phonons_at_300_K_per_ns": {"2 THz": {"by_the_defects": 5.0, "by_their_mass_alone": 3.8, "by_their_bonds_alone": 0.31, "in_the_pure_crystal": 33}, "3 THz": {"by_the_defects": 130, "by_their_mass_alone": 57, "by_their_bonds_alone": 1.7, "in_the_pure_crystal": 75}, "4 THz": {"by_the_defects": 430, "by_their_mass_alone": 550, "by_their_bonds_alone": 6.4, "in_the_pure_crystal": 130}, "6 THz": {"by_the_defects": 92, "by_their_mass_alone": 90, "by_their_bonds_alone": 75, "in_the_pure_crystal": 260}, "8 THz": {"by_the_defects": 100, "by_their_mass_alone": 71, "by_their_bonds_alone": 110, "in_the_pure_crystal": 360}, "12 THz": {"by_the_defects": 140, "by_their_mass_alone": 43, "by_their_bonds_alone": 120, "in_the_pure_crystal": 350}}}, "lowest_resonance": {"frequency_THz": 3.5}, "the_guest's_neighbours": [{"to": "3 O", "distance_Å": 1.97, "stretching_constant_eV_per_Å2": 16.5}, {"to": "3 O", "distance_Å": 2.11, "stretching_constant_eV_per_Å2": 6.0}], "Al's_neighbours_in_the_pure_crystal": [{"to": "3 O", "distance_Å": 1.85, "stretching_constant_eV_per_Å2": 6.7}, {"to": "3 O", "distance_Å": 1.97, "stretching_constant_eV_per_Å2": 1.5}], "principal_stiffnesses_against_moving_that_atom_alone_eV_per_Å2": {"Hf": [28.1, 36.4, 36.4], "Al in the pure crystal": [20.3, 23.0, 23.0]}}, "HSE06": {"mean_conductivity_at_300_K_without_free_carriers_W_per_m_K": {"pure": 36.7, "1e17 per cm³": 36.6, "1e18 per cm³": 36.3, "1e19 per cm³": 34.0, "1e20 per cm³": 25.2, "1e21 per cm³": 11.5}, "defects_per_cm3_that_lower_it_by": {"a tenth": 1.5e+19, "half": 3e+20}, "with_1e20_defects_per_cm3": {"fall_at_300_K_percent": 31, "added_thermal_resistivity_at_300_K_m_K_per_kW": 12, "conductivity_at_300_K_with_part_of_the_scattering_W_per_m_K": {"the change of mass alone": 26.6, "the change of the bonds alone": 31.9}, "other_conductivities_W_per_m_K": {"across c, at 300 K": {"pure": 36.7, "with_defects": 25.5}, "along c, at 300 K": {"pure": 36.6, "with_defects": 24.7}, "at 200 K": {"pure": 71.3, "with_defects": 38.8}, "at 400 K": {"pure": 25.2, "with_defects": 19.2}, "at 600 K": {"pure": 15.9, "with_defects": 13.3}, "with boundaries that limit free paths to 20 nm, at 300 K": {"pure": 12.9, "with_defects": 10.7}, "with boundaries that limit free paths to 100 nm, at 300 K": {"pure": 21.5, "with_defects": 15.6}, "with boundaries that limit free paths to 1000 nm, at 300 K": {"pure": 30.5, "with_defects": 20.4}}, "below_which_half_of_the_heat_is_carried_by_relaxation_times_at_300_K": {"frequency_THz": {"pure": 5.1}, "free_path_nm": {"pure": 51}}, "mean_scattering_rates_of_phonons_at_300_K_per_ns": {"2 THz": {"by_the_defects": 5.1, "by_their_mass_alone": 4.0, "by_their_bonds_alone": 0.31, "in_the_pure_crystal": 35}, "3 THz": {"by_the_defects": 130, "by_their_mass_alone": 62, "by_their_bonds_alone": 1.7, "in_the_pure_crystal": 80}, "4 THz": {"by_the_defects": 430, "by_their_mass_alone": 550, "by_their_bonds_alone": 6.4, "in_the_pure_crystal": 140}, "6 THz": {"by_the_defects": 93, "by_their_mass_alone": 85, "by_their_bonds_alone": 74, "in_the_pure_crystal": 280}, "8 THz": {"by_the_defects": 100, "by_their_mass_alone": 69, "by_their_bonds_alone": 110, "in_the_pure_crystal": 380}, "12 THz": {"by_the_defects": 140, "by_their_mass_alone": 42, "by_their_bonds_alone": 120, "in_the_pure_crystal": 380}}}, "lowest_resonance": {"frequency_THz": 3.6}, "the_guest's_neighbours": [{"to": "3 O", "distance_Å": 1.96, "stretching_constant_eV_per_Å2": 16.3}, {"to": "3 O", "distance_Å": 2.1, "stretching_constant_eV_per_Å2": 6.0}], "Al's_neighbours_in_the_pure_crystal": [{"to": "3 O", "distance_Å": 1.85, "stretching_constant_eV_per_Å2": 6.4}, {"to": "3 O", "distance_Å": 1.97, "stretching_constant_eV_per_Å2": 1.4}], "principal_stiffnesses_against_moving_that_atom_alone_eV_per_Å2": {"Hf": [28.6, 36.5, 36.5], "Al in the pure crystal": [19.9, 22.7, 22.7]}}, "PBEsol": {"mean_conductivity_at_300_K_without_free_carriers_W_per_m_K": {"pure": 35.9, "1e17 per cm³": 35.9, "1e18 per cm³": 35.5, "1e19 per cm³": 33.2, "1e20 per cm³": 24.7, "1e21 per cm³": 11.2}, "defects_per_cm3_that_lower_it_by": {"a tenth": 1.5e+19, "half": 3e+20}, "with_1e20_defects_per_cm3": {"fall_at_300_K_percent": 31, "added_thermal_resistivity_at_300_K_m_K_per_kW": 13, "conductivity_at_300_K_with_part_of_the_scattering_W_per_m_K": {"the change of mass alone": 26.0, "the change of the bonds alone": 31.0}, "other_conductivities_W_per_m_K": {"across c, at 300 K": {"pure": 36.1, "with_defects": 25.1}, "along c, at 300 K": {"pure": 35.5, "with_defects": 24.0}, "at 200 K": {"pure": 69.5, "with_defects": 38.0}, "at 400 K": {"pure": 24.7, "with_defects": 18.8}, "at 600 K": {"pure": 15.6, "with_defects": 13.0}, "with boundaries that limit free paths to 20 nm, at 300 K": {"pure": 12.7, "with_defects": 10.6}, "with boundaries that limit free paths to 100 nm, at 300 K": {"pure": 21.2, "with_defects": 15.5}, "with boundaries that limit free paths to 1000 nm, at 300 K": {"pure": 29.9, "with_defects": 20.1}}, "below_which_half_of_the_heat_is_carried_by_relaxation_times_at_300_K": {"frequency_THz": {"pure": 5.0}, "free_path_nm": {"pure": 49}}, "mean_scattering_rates_of_phonons_at_300_K_per_ns": {"2 THz": {"by_the_defects": 6.2, "by_their_mass_alone": 4.5, "by_their_bonds_alone": 0.33, "in_the_pure_crystal": 36}, "3 THz": {"by_the_defects": 230, "by_their_mass_alone": 77, "by_their_bonds_alone": 1.9, "in_the_pure_crystal": 81}, "4 THz": {"by_the_defects": 290, "by_their_mass_alone": 510, "by_their_bonds_alone": 7.4, "in_the_pure_crystal": 140}, "6 THz": {"by_the_defects": 87, "by_their_mass_alone": 78, "by_their_bonds_alone": 100, "in_the_pure_crystal": 280}, "8 THz": {"by_the_defects": 100, "by_their_mass_alone": 67, "by_their_bonds_alone": 110, "in_the_pure_crystal": 360}, "12 THz": {"by_the_defects": 130, "by_their_mass_alone": 39, "by_their_bonds_alone": 110, "in_the_pure_crystal": 380}}}, "lowest_resonance": {"frequency_THz": 3.3}, "the_guest's_neighbours": [{"to": "3 O", "distance_Å": 1.97, "stretching_constant_eV_per_Å2": 15.9}, {"to": "3 O", "distance_Å": 2.11, "stretching_constant_eV_per_Å2": 5.6}], "Al's_neighbours_in_the_pure_crystal": [{"to": "3 O", "distance_Å": 1.86, "stretching_constant_eV_per_Å2": 6.4}, {"to": "3 O", "distance_Å": 1.97, "stretching_constant_eV_per_Å2": 1.6}], "principal_stiffnesses_against_moving_that_atom_alone_eV_per_Å2": {"Hf": [26.5, 34.7, 34.7], "Al in the pure crystal": [19.0, 21.7, 21.7]}}}, "agreement": "At 300 K, 1e20 of these defects per cm³ lower the mean conductivity by 32% in r²SCAN, 31% in HSE06 and 31% in PBEsol. So the methods agree closely on the added resistivity, whose largest value is 1.04 times the smallest. Beside that of the Al that it replaces, the guest's mean stiffness is 53% higher in r²SCAN, 56% higher in HSE06 and 54% higher in PBEsol. In every method the change of mass alone scatters more than that of the bonds. The lowest resonance is at 3.5 THz in r²SCAN, 3.6 THz in HSE06 and 3.3 THz in PBEsol.", "structure": {"host": {"cell_in_Å": {"r²SCAN": {"a": 4.754, "c": 12.98}, "HSE06": {"a": 4.751, "c": 12.973}, "PBEsol": {"a": 4.773, "c": 13.008}}, "sites_in_r²SCAN": [["Al", "12c", 0.0, 0.0, 0.1482], ["O", "18e", 0.3063, 0.0, 0.25]], "starting_structure": "a measured one from the Crystallography Open Database"}, "the_guest's_place_in_r²SCAN_as_fractions_of_the_cell": [0.0, 0.0, 0.14], "nearby_atoms_in_r²SCAN_in_Å_from_the_guest_with_x_along_a_and_y_in_the_plane_of_a_and_b": [["Hf", 0.0, 0.0, 0.0], ["O", 0.99, 1.52, -0.77], ["O", -1.81, 0.1, -0.77], ["O", 0.82, -1.62, -0.77], ["O", 1.5, 0.04, 1.48], ["O", -0.79, 1.28, 1.48], ["O", -0.72, -1.32, 1.48], ["Al", 0.0, 0.0, 2.82], ["Al", -2.46, 1.41, 0.61], ["Al", 0.01, -2.84, 0.61], ["Al", 2.45, 1.42, 0.61]]}, "notes": {"on all the methods": ["These values are for this defect alone, spread at random, with no clusters or precipitates. The higher concentrations may be far more than the crystal can dissolve.", "A charged defect comes with free carriers or with other defects that balance its charge, and their own scattering is left out, as is any heat that carriers conduct. For a shallow dopant, the free carriers can scatter more than the dopant does.", "The charge's pull on the ions is included only within the supercell. In 16 tests in r²SCAN, carrying it on to 11 Å by Coulomb's law typically raised the added resistivity by about 10% (from −4 to +21%), so it's probably a little low here, unless other charges screen that pull. The rates at the lowest frequencies typically rose by half, and at most nearly threefold, while some others fell. In 56 more tests it moved the lowest resonance by over 10% in about a tenth, and at most by a factor of two.", "Spin–orbit coupling is left out.", "In r²SCAN, the added resistivity at 1e20 per cm³ changes by 0.33% without the finest mesh of wavevectors, by relaxation times, and by 0.34% if the second neighbours' own force constants come from the strain alone.", "One of the pure crystal's shear moduli can be found from its long waves in two ways, which elasticity requires to agree. As speeds of sound, they differ by 7% in r²SCAN, probably from errors in the supercell's most distant force constants. ", "The pure crystal's own force constants and scattering rates were calculated once beforehand, in 304 core-hours, which the runs below leave out.", "VASP prints its BRMIX warning once in a charged cell's first, rough run, since that starts from neutral atoms' density. That one is harmless."]}, "run_times": ["r²SCAN relaxation in VASP, 2 runs (80 to 160 atoms): 442 to 530 s each on 16 vCPUs (AMD EPYC).", "r²SCAN force constants in VASP, 3 runs (80 to 160 atoms): 986 to 2,102 s each on 16 vCPUs (AMD EPYC, Intel Xeon).", "the change in the force constants, and the supercell's stability, 4 runs: 2 s each on 4 vCPUs (AMD EPYC).", "the T-matrix, and the Boltzmann equation in phono3py, 3 runs: 260 to 295 s each on 16 vCPUs (AMD EPYC).", "the scattering's phase shifts, for any resonances, 3 runs: 48 to 79 s each on 16 vCPUs (AMD EPYC, Intel Xeon).", "HSE06 relaxation in VASP (80 atoms): 766 s on 16 vCPUs (Intel Xeon).", "HSE06 force constants in VASP (80 atoms): 5,014 s on 16 vCPUs (AMD EPYC).", "PBEsol relaxation in VASP (80 atoms): 105 s on 16 vCPUs (AMD EPYC).", "PBEsol force constants in VASP (80 atoms): 408 s on 16 vCPUs (AMD EPYC)."]}